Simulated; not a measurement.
{"formula": "V2C", "space_group": "Pbcn", "property": "the elastic constants, and the bulk, shear and Young's moduli, in HSE06+D3", "method": {"name": "small strains in HSE06, starting from the crystal as relaxed in HSE06+D3", "program": "dft", "run_in": "HSE06+D3", "as_run": ["The DFT code strained the relaxed crystal in HSE06+D3. Its stresses are corrected for a coarse k-mesh by runs of r²SCAN+rVV10. r²SCAN has next to no gap there, so that correction is rough."], "in_general": "The crystal is relaxed in HSE06, with D3 dispersion if its ground state is in HSE06+D3 or has layers, chains or molecules, and strained slightly along each independent direction, in its magnetic order. Each cell's atoms are relaxed on a coarse k-mesh, and r²SCAN's change of stress on a fine one corrects for that, except in magnetic, correlated or nearly gapless insulators. The moduli are Hill's means at 0 K. The DFT code relaxes the crystal and each strained cell's atoms, and gives the stresses. Our own scripts combine them and fit the constants.", "caveats": ["Those differ slightly, which adds to the error of any difference between the runs, and can by itself fail a check."]}, "caution": "Some of these results are doubtful; see the notes after them.", "values": {"bulk_modulus_in_HSE06+D3_in_GPa": 306, "shear_modulus_in_HSE06+D3_in_GPa": 154, "Young's_modulus_in_HSE06+D3_in_GPa": 395}, "structure": {"cell": {"a": 4.391, "b": 5.688, "c": 4.877}, "sites": [["V", "8d", 0.2363, 0.1153, 0.0744], ["C", "4c", 0, 0.3772, 0.25]], "relaxed_in": "HSE06+D3", "starting_structure": "a measured one from the Crystallography Open Database"}, "notes_on_the_results": {"notes": ["The DFT code strained the relaxed crystal in HSE06+D3. Its stresses are corrected for a coarse k-mesh by runs of r²SCAN+rVV10. r²SCAN has next to no gap there, so that correction is rough.", "Elastic constants in GPa (atoms relaxed under strains of about 2%, x along a and y in the plane of a and b): C₁₁ = 549, C₁₂ = 201, C₁₃ = 175, C₂₂ = 465, C₂₃ = 243, C₃₃ = 503, C₄₄ = 160, C₅₅ = 144, C₆₆ = 175.", "A polycrystal, by Hill's mean: bulk modulus 306 GPa, shear modulus 154 GPa, Young's modulus 395 GPa, Poisson's ratio 0.29.", "With 192 k-points on the coarse mesh in place of 108, the bulk and shear moduli are 306 and 152 GPa, and single strains' stiffnesses move by up to 2%.", "Held at the hybrid's lattice and not its own, and with its atoms relaxed, r²SCAN+rVV10 gives a bulk modulus of 330 GPa and a shear modulus of 151 GPa."], "on_the_method": {"caveats": ["With 192 k-points on the coarse mesh in place of 108, the bulk and shear moduli are 306 and 152 GPa, and single strains' stiffnesses move by up to 2%."]}}, "run_times": {"this_calculation": ["r²SCAN+rVV10 relaxation in a fixed cell for the elastic constants, 7 runs (12 atoms, 1,560 k-points): from 55 s (5 steps) to 2.8 min (6 steps) on 16 vCPUs, summing to 14 min.", "HSE06+D3 relaxation in a fixed cell for the elastic constants, 6 runs (12 atoms, 108 k-points): from 4.0 min (5 steps) to 6.8 min (6 steps) on 16 vCPUs, summing to 31 min.", "r²SCAN+rVV10 single point for the elastic constants, 12 runs (12 atoms): from 8 s (108 k-points) to 13 s (192 k-points) on 4 vCPUs (AMD EPYC), summing to 2.1 min.", "r²SCAN+rVV10 single point for the elastic constants, 6 runs (12 atoms, 1,560 k-points): 14 to 29 s each on 16 vCPUs (AMD EPYC), summing to 1.8 min.", "HSE06+D3 single point for the elastic constants, 6 runs (12 atoms, 192 k-points): 94 s to 3.9 min each on 16 vCPUs, summing to 15 min.", "Together these used 17 vCPU-hours."]}}